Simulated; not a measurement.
{"material": "amorphous SiO₂/largely crystalline HfO₂ with an oxide layer of Ag", "family": "dipole layers between amorphous silica and largely crystalline hafnia", "design": {"dopant": "Ag", "codopant": null, "share": 50}, "added_cations_1e14_per_cm2": {"Ag": 7.26}, "method": "Learned potentials made this structure. NEP89 quenched the two films, and PET-MAD relaxed them, and then, with every mass set to 25 u, melted the middle of the stack at 5000 K, held it at 3200 K for 4.5 ps, cooled it to 1400 K in 9 ps and then to 100 K, and relaxed it. r²SCAN at 500 eV (PAW, Γ point, dipole correction) then relaxed it for up to 12 steps, towards 0.12 eV/Å. Atoms tagged 0 stayed where the potentials put them, and those tagged 2 moved as one body. The undoped stacks' and crystalline oxides' values were calculated beforehand in the DFT code, with the same PAW files. A threshold shift is the vacuum step of a blank, which is the same stack with a layer of HfO₂, less this stack's.", "check_against_measurements": "This method missed its check: for six elements, differences between mean shifts were 0.32 V off, where 0.25 was allowed and predicting no change gives 0.44. That supports a large change's direction, and not its size. The other quantities are unchecked. No measured shift was compared for Ag.", "limits": "There is no silicon channel, gate metal or fixed charge, and the layer was put at the interface by hand. The potentials have no explicit long-range electrostatics. PET-MAD's energies favour large dipoles more than r²SCAN's do, so it probably exaggerates differences between layers. The slab's free faces can set its gap. The melt's height is fixed by an assumed volume for each oxide, which the added thickness mostly repeats.", "note": "This is one small glass. Its step scatters from glass to glass by 0.6 to 1.2 V, depending on the layer, so only the mean of many is a prediction. A state's shares are as the DFT code divides it among the atoms, and another division would give other shares.", "zero_of_the_shifts": "The blank only adds HfO₂ to HfO₂, which should shift nothing, yet its vacuum step lies 0.26 ± 0.05 V from that of the stack with no layer, for an unknown cause. So the zero of these shifts is unsure by about that much, and those from the blank were mostly more negative than the measured ones.", "threshold_shift_of_all_cells_V": {"mean": -0.943, "standard_error": 0.082, "cells": 121, "mean_from_the_stack_with_no_layer": -0.669}, "left_out_of_the_mean_because": "the gap was under 0.2 eV", "r2SCAN": {"vacuum_step_hafnia_less_silica_eV": -2.575, "slab_gap_eV": 0.057, "highest_filled_state_shares": {"Si": 0.03, "O": 0.4, "Hf": 0.0, "Ag": 0.57}, "lowest_empty_state_shares": {"Si": 0.0, "O": 0.29, "Hf": 0.03, "Ag": 0.67}, "threshold_shift_V": 1.035, "largest_force_left_eV_per_angstrom": 0.099, "dopants": {"Ag": {"effective_coordination_number": 2.55, "oxygen_bond_angstrom": 2.276, "share_of_its_oxygens_on_Si": 0.35, "share_of_its_oxygens_on_Hf": 0.71}}, "Si_O_Si_bridges": 46, "oxygens_on_one_Si": 5, "O_O_bonds": 0}, "structure_from_the_learned_potentials": {"cell_angstrom": [10.5, 10.5, 29.0], "elements": "Si O Si O O O O Si Si Si O Si Si O O O O O Si O O O Si Si O O Si O O Si Si O Si O O O O O Si O O Si O O O O O Si Si O O O O Si Si O O O O O O Si Si O O O O Si O Si O O O Hf Hf O Hf Hf O Hf Hf O O O O O O O O O Hf Hf Hf O O O O O O O Hf Hf Hf Hf O O O O Hf O O O Hf O O Hf O O O O O Hf O O O O O Hf O O O O Hf O Hf Hf Hf Hf O O O O O Hf Ag Ag Ag Ag Ag O Ag Ag O Ag O O", "tags": "111110010000110110011101010101100001001110000101001011000001110010111011222111211211211111222111121211121212111112122212112122121112111112111221111111111111", "positions_angstrom": [[6.396, 6.709, 9.776], [0.706, 2.697, 11.333], [1.294, 4.042, 10.624], [2.409, 8.949, 12.218], [7.367, 0.178, 10.122], [4.228, 0.771, 6.112], [3.615, 0.023, 8.467], [0.799, 6.78, 10.068], [8.544, 1.323, 6.228], [1.654, 8.799, 6.733], [7.317, 7.693, 6.21], [6.32, 3.353, 6.265], [6.884, 5.615, 12.474], [7.111, 3.107, 10.194], [10.498, 6.438, 8.654], [7.116, 5.814, 10.896], [0.378, 8.261, 10.695], [3.289, 8.769, 6.564], [4.272, 9.977, 7.082], [6.706, 8.266, 10.032], [0.289, 0.117, 12.159], [7.18, 9.091, 12.425], [1.027, 1.058, 5.944], [5.708, 3.054, 9.307], [3.034, 5.487, 8.13], [4.786, 1.951, 10.099], [7.544, 6.204, 6.852], [2.405, 6.776, 10.076], [8.376, 9.32, 8.093], [4.862, 1.204, 11.546], [7.422, 2.719, 11.737], [3.107, 3.1, 7.239], [0.102, 6.146, 7.074], [7.594, 2.522, 5.68], [7.888, 10.376, 5.813], [8.84, 1.997, 11.969], [9.104, 5.886, 6.545], [1.35, 9.315, 8.274], [1.262, 9.571, 11.301], [9.824, 0.651, 9.899], [0.413, 5.4, 10.95], [2.081, 4.222, 7.774], [1.308, 1.248, 7.549], [0.946, 4.78, 6.766], [2.177, 1.953, 5.166], [3.696, 1.431, 12.626], [8.712, 1.345, 7.873], [6.586, 9.527, 10.983], [7.343, 9.203, 6.813], [6.665, 4.953, 6.272], [6.227, 1.78, 12.291], [1.139, 9.95, 5.686], [5.11, 10.112, 11.277], [3.622, 5.58, 9.678], [8.544, 0.18, 8.997], [5.803, 9.532, 7.204], [6.145, 2.661, 7.743], [0.892, 7.412, 6.424], [7.179, 6.339, 8.431], [5.381, 5.871, 12.943], [1.255, 3.663, 9.048], [10.202, 1.386, 11.32], [2.012, 0.276, 8.661], [4.918, 3.121, 5.428], [2.885, 4.454, 10.861], [10.025, 1.533, 5.584], [1.857, 0.234, 10.261], [7.839, 8.181, 13.577], [4.929, 4.433, 9.379], [3.613, 2.255, 5.939], [4.786, 6.736, 9.908], [5.243, 10.309, 14.837], [2.051, 9.697, 21.985], [9.057, 8.026, 23.116], [0.318, 5.589, 21.507], [0.29, 6.366, 19.601], [9.038, 2.649, 20.89], [4.817, 3.121, 16.923], [9.067, 4.6, 22.013], [2.012, 8.859, 16.256], [5.809, 8.219, 19.542], [7.308, 6.781, 23.244], [7.966, 6.61, 13.184], [7.267, 1.193, 20.648], [5.555, 1.634, 22.69], [6.854, 2.34, 16.909], [7.332, 6.497, 19.658], [3.796, 1.286, 16.848], [5.569, 5.012, 16.815], [7.635, 10.109, 16.767], [3.798, 0.298, 22.523], [7.299, 0.298, 22.534], [5.555, 8.034, 23.109], [3.856, 9.026, 19.752], [3.792, 3.69, 20.492], [7.4, 4.046, 12.758], [2.178, 9.79, 18.098], [3.81, 9.22, 23.826], [5.509, 10.056, 18.126], [9.058, 1.63, 22.706], [9.166, 8.955, 16.028], [0.386, 0.438, 18.701], [3.759, 0.5, 18.743], [3.818, 5.592, 21.506], [3.834, 6.358, 19.507], [2.057, 1.634, 22.688], [2.244, 10.342, 15.01], [2.046, 7.127, 21.309], [3.778, 1.021, 14.655], [3.799, 1.162, 20.722], [7.103, 8.14, 15.056], [4.499, 2.925, 14.967], [2.067, 2.684, 20.891], [5.568, 4.606, 22.003], [3.9, 8.031, 16.053], [0.297, 0.296, 22.533], [5.548, 7.126, 21.303], [3.807, 6.779, 23.246], [5.728, 7.491, 17.722], [0.303, 9.216, 23.834], [10.478, 10.192, 16.843], [7.16, 0.911, 18.315], [7.297, 9.219, 23.834], [2.143, 7.162, 17.666], [2.067, 4.604, 22.004], [0.308, 6.775, 23.252], [7.335, 3.698, 20.412], [7.323, 5.59, 21.505], [0.295, 3.654, 20.407], [3.225, 4.368, 17.386], [8.924, 7.484, 17.362], [5.557, 9.699, 21.974], [4.041, 6.239, 17.476], [0.196, 9.056, 19.512], [5.759, 9.052, 16.239], [9.037, 7.707, 19.353], [5.574, 2.724, 20.896], [2.054, 8.029, 23.114], [1.965, 1.732, 18.981], [5.356, 2.059, 18.896], [0.213, 1.116, 20.726], [9.06, 7.123, 21.308], [9.051, 9.693, 21.988], [2.058, 7.988, 19.442], [7.272, 3.404, 14.984], [3.928, 7.426, 12.38], [9.133, 3.444, 17.217], [1.156, 4.487, 18.191], [10.242, 5.672, 16.172], [9.233, 8.849, 14.01], [4.061, 4.004, 12.935], [7.578, 5.723, 16.918], [0.475, 7.746, 15.628], [1.067, 8.041, 13.598], [7.594, 9.169, 19.47], [9.124, 1.624, 18.733]]}, "structure_after_r2SCAN": {"cell_angstrom": [10.5, 10.5, 29.0], "elements": "Si O Si O O O O Si Si Si O Si Si O O O O O Si O O O Si Si O O Si O O Si Si O Si O O O O O Si O O Si O O O O O Si Si O O O O Si Si O O O O O O Si Si O O O O Si O Si O O O Hf Hf O Hf Hf O Hf Hf O O O O O O O O O Hf Hf Hf O O O O O O O Hf Hf Hf Hf O O O O Hf O O O Hf O O Hf O O O O O Hf O O O O O Hf O O O O Hf O Hf Hf Hf Hf O O O O O Hf Ag Ag Ag Ag Ag O Ag Ag O Ag O O", "tags": "111110010000110110011101010101100001001110000101001011000001110010111011222111211211211111222111121211121212111112122212112122121112111112111221111111111111", "positions_angstrom": [[6.385, 6.746, 9.762], [0.691, 2.718, 11.341], [1.279, 4.056, 10.619], [2.408, 8.993, 12.232], [7.351, 0.215, 10.111], [4.228, 0.771, 6.112], [3.615, 0.023, 8.467], [0.794, 6.795, 10.064], [8.544, 1.323, 6.228], [1.654, 8.799, 6.733], [7.317, 7.693, 6.21], [6.32, 3.353, 6.265], [6.916, 5.693, 12.5], [7.121, 3.17, 10.178], [10.498, 6.438, 8.654], [7.142, 5.94, 10.934], [0.384, 8.273, 10.716], [3.289, 8.769, 6.564], [4.272, 9.977, 7.082], [6.624, 8.327, 9.943], [0.286, 0.141, 12.166], [7.12, 9.064, 12.362], [1.027, 1.058, 5.944], [5.718, 3.089, 9.284], [3.034, 5.487, 8.13], [4.797, 1.986, 10.071], [7.544, 6.204, 6.852], [2.4, 6.783, 10.07], [8.376, 9.32, 8.093], [4.863, 1.271, 11.52], [7.428, 2.775, 11.71], [3.107, 3.1, 7.239], [0.102, 6.146, 7.074], [7.594, 2.522, 5.68], [7.888, 10.376, 5.813], [8.825, 2.02, 11.967], [9.104, 5.886, 6.545], [1.35, 9.315, 8.274], [1.257, 9.601, 11.299], [9.814, 0.647, 9.913], [0.414, 5.419, 10.964], [2.081, 4.222, 7.774], [1.308, 1.248, 7.549], [0.946, 4.78, 6.766], [2.177, 1.953, 5.166], [3.678, 1.54, 12.576], [8.712, 1.345, 7.873], [6.54, 9.56, 10.926], [7.343, 9.203, 6.813], [6.665, 4.953, 6.272], [6.211, 1.871, 12.285], [1.139, 9.95, 5.686], [5.093, 10.178, 11.285], [3.618, 5.589, 9.669], [8.544, 0.18, 8.997], [5.803, 9.532, 7.204], [6.145, 2.661, 7.743], [0.892, 7.412, 6.424], [7.179, 6.339, 8.431], [5.432, 5.944, 13.02], [1.252, 3.672, 9.052], [10.193, 1.402, 11.318], [2.012, 0.276, 8.661], [4.918, 3.121, 5.428], [2.878, 4.462, 10.85], [10.025, 1.533, 5.584], [1.855, 0.255, 10.262], [7.802, 8.26, 13.559], [4.939, 4.463, 9.375], [3.613, 2.255, 5.939], [4.777, 6.733, 9.963], [5.217, 10.585, 14.813], [1.99, 9.938, 21.933], [8.996, 8.266, 23.063], [0.257, 5.83, 21.454], [0.201, 6.579, 19.531], [8.98, 2.89, 20.841], [4.741, 3.357, 16.871], [9.006, 4.84, 21.96], [1.948, 9.121, 16.21], [5.77, 8.469, 19.5], [7.247, 7.021, 23.191], [7.989, 6.668, 13.277], [7.206, 1.437, 20.592], [5.495, 1.874, 22.637], [6.792, 2.551, 16.841], [7.276, 6.779, 19.616], [3.751, 1.531, 16.82], [5.584, 5.221, 16.819], [7.58, 10.32, 16.729], [3.738, 0.539, 22.47], [7.239, 0.538, 22.481], [5.494, 8.275, 23.056], [3.816, 9.278, 19.726], [3.733, 3.941, 20.439], [7.428, 4.109, 12.741], [2.126, 10.047, 18.069], [3.749, 9.461, 23.773], [5.454, 10.281, 18.093], [8.997, 1.87, 22.653], [9.112, 9.178, 15.955], [0.334, 0.7, 18.652], [3.706, 0.756, 18.696], [3.757, 5.833, 21.453], [3.783, 6.608, 19.445], [1.996, 1.874, 22.635], [2.186, 10.6, 14.992], [1.986, 7.367, 21.256], [3.717, 1.256, 14.584], [3.742, 1.419, 20.675], [7.042, 8.312, 15.038], [4.431, 3.16, 14.925], [2.011, 2.924, 20.85], [5.507, 4.847, 21.95], [3.845, 8.282, 16.038], [0.236, 0.536, 22.48], [5.488, 7.366, 21.25], [3.747, 7.019, 23.194], [5.686, 7.719, 17.675], [0.242, 9.456, 23.781], [10.408, 10.404, 16.815], [7.101, 1.121, 18.283], [7.236, 9.459, 23.782], [2.087, 7.416, 17.643], [2.006, 4.844, 21.952], [0.247, 7.015, 23.2], [7.278, 3.95, 20.349], [7.262, 5.831, 21.453], [0.236, 3.897, 20.361], [3.17, 4.639, 17.299], [8.864, 7.672, 17.325], [5.496, 9.939, 21.921], [3.973, 6.499, 17.417], [0.149, 9.303, 19.476], [5.712, 9.307, 16.17], [9.009, 7.978, 19.333], [5.513, 2.967, 20.85], [1.993, 8.27, 23.062], [1.901, 1.992, 18.932], [5.315, 2.304, 18.846], [0.149, 1.354, 20.672], [9.0, 7.363, 21.255], [8.99, 9.934, 21.936], [2.038, 8.264, 19.406], [7.154, 3.318, 14.825], [3.934, 7.454, 12.356], [8.738, 3.84, 17.318], [1.152, 4.834, 18.232], [10.16, 5.948, 16.172], [9.166, 9.006, 13.968], [3.991, 4.159, 12.84], [7.379, 6.189, 17.009], [0.414, 7.989, 15.607], [1.122, 7.967, 13.574], [7.56, 9.441, 19.409], [9.064, 1.898, 18.678]]}, "run_times": ["melt and quench of 2 cells with the learned potential PET-MAD, 64 runs (156 atoms): 2,082 to 5,046 s each on 4 vCPUs (AMD EPYC, Intel Xeon).", "r²SCAN relaxation, 124 runs (156 atoms): 103 to 966 s each on 16 vCPUs (AMD EPYC, Intel Xeon).", "HSE06 single point, 4 runs (156 atoms): 426 to 676 s each on 16 vCPUs (AMD EPYC, Intel Xeon)."]}